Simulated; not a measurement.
{"formula": "Hf2Pd3CuAl2", "space_group": "P3m1", "property": "electric field gradients and quadrupole couplings", "method": {"name": "r²SCAN", "program": "our DFT code", "known_error": "In our tests on 74 crystals, 83 quadrupole couplings of various elements lay typically 10% from the measured ones, and within 25% four times in five, though small ones can be far off."}, "notes": ["The gradients are for atoms at rest. Vzz is the tensor's principal value of largest size. A coupling is the size of eQVzz/h, for the isotope's tabulated quadrupole moment Q (Stone, IAEA, INDC(NDS)-0833, 2021). A site's number counts its element's sites in the structure's order.", "Spin–orbit coupling is left out, which can move the gradients at and beside Hf. In our tests it moved some heavy elements' by next to nothing, and Bi's in Bi₂Se₃ by over half."], "caution": "Some of these results are doubtful; see the notes after them.", "values": {"sites": {"Hf1": {"Vzz_1e21_V_per_m2": -21.9, "asymmetry": 0.0, "isotope": "177Hf", "quadrupole_coupling_size_MHz": 1787, "highest_NQR_line_MHz": 383}, "Hf2": {"Vzz_1e21_V_per_m2": -14.1, "asymmetry": 0.0, "isotope": "177Hf", "quadrupole_coupling_size_MHz": 1152, "highest_NQR_line_MHz": 247}, "Pd1": {"Vzz_1e21_V_per_m2": -1.92, "asymmetry": 0.0, "isotope": "105Pd", "quadrupole_coupling_size_MHz": 30.6, "highest_NQR_line_MHz": 9.18}, "Pd2": {"Vzz_1e21_V_per_m2": -3.25, "asymmetry": 0.0, "isotope": "105Pd", "quadrupole_coupling_size_MHz": 51.9, "highest_NQR_line_MHz": 15.6}, "Pd3": {"Vzz_1e21_V_per_m2": -3.3, "asymmetry": 0.0, "isotope": "105Pd", "quadrupole_coupling_size_MHz": 52.6, "highest_NQR_line_MHz": 15.8}, "Cu": {"Vzz_1e21_V_per_m2": -1.47, "asymmetry": 0.0, "Vzz_axis": "along c (along its bonds to Hf and Pd)", "isotope": "63Cu", "quadrupole_coupling_size_MHz": 7.82, "highest_NQR_line_MHz": 3.91}, "Al1": {"Vzz_1e21_V_per_m2": 4.33, "asymmetry": 0.0, "isotope": "27Al", "quadrupole_coupling_size_MHz": 15.3, "highest_NQR_line_MHz": 4.6}, "Al2": {"Vzz_1e21_V_per_m2": 4.19, "asymmetry": 0.0, "isotope": "27Al", "quadrupole_coupling_size_MHz": 14.8, "highest_NQR_line_MHz": 4.45}}}, "structure": {"cell": {"a": 4.259, "c": 8.365}, "sites": [["Hf", "1a", 0, 0, 0], ["Hf", "1b", "1/3", "2/3", 0.5015], ["Pd", "1a", 0, 0, 0.3288], ["Pd", "1a", 0, 0, 0.6647], ["Pd", "1b", "1/3", "2/3", 0.8464], ["Cu", "1b", "1/3", "2/3", 0.168], ["Al", "1c", "2/3", "1/3", 0.2505], ["Al", "1c", "2/3", "1/3", 0.7536]], "relaxed_in": "r²SCAN", "starting_structure": "a calculated one from the Open Quantum Materials Database"}, "ground_state": {"method": "r²SCAN", "program": "our DFT code", "energy_above_hull_meV_per_atom": 13, "magnetic_order": "none"}, "notes_on_the_results": {"notes": ["By Löwdin's projections, Cu's d orbitals hold 9.66 electrons, and dxy + dx²−y² − (dxz + dyz)/2 − dz² is 0.00, with z along the axis of Vzz. These counts move charge from anions to cations, so they compare only between sites with like neighbours, and to about 0.03 electron. A positive imbalance makes Vzz more positive, but uneven p orbitals, which aren't counted, often outweigh it.", "The gradient at Pd1, Pd2 and Pd3 is what is left of large parts that cancel. In our repeats of gradients over 0.3 × 10²¹ V/m² that passed our other checks, our DFT code's and VASP's sizes differed by over a quarter at 3 of 36 sites of Pd and 12 of 55 of Pt.", "At Hf1, Hf2, Pd1, Pd2, Pd3, Al1 and Al2, a coarser mesh of k-points may change the gradient by up to a quarter, or by 0.04 × 10²¹ V/m² where it is small."]}, "run_times": {"this_property": ["Our DFT code, r²SCAN single point with electric field gradients, 2 runs (8 atoms): 23 s (1,800 k-points) and 39 s (3,630 k-points) on 16 vCPUs (AMD EPYC).", "Our DFT code, r²SCAN single point (8 atoms, 882 k-points): 49 s on 4 vCPUs (AMD EPYC).", "Together these used 20 vCPU-minutes."]}}